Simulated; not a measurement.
{"formula": "Ag2CdGeS4", "space_group": "Pna2_1", "property": "relaxed structure and formation energy", "method": {"name": "r²SCAN", "program": "dft", "known_error": "On compounds other than oxides and halides in our tests, it missed measured formation enthalpies by 0.06 eV per atom and volumes by 1.6% on average. Its competing phases and elements may have used any of our builds. Put on one zero, their energies agreed within 0.13 meV per atom in nine of ten, but about one magnetic run in fifty ended in another state."}, "notes": ["A learned potential took the relaxation's first steps, and DFT finished it. No distortion of lower symmetry was looked for, except any that an order of spins or orbitals brings, so the crystal may be unstable against one.", "The hull is built from a list of measured and predicted phases of these elements, in the same method. Most of those were relaxed by a learned potential and then loosely by DFT, which in a few left the potential's cell as it was.", "In our tests the cohesive energies of 22 transition metals missed by 0.4 eV per atom on average, and a compound carries its elements' errors in proportion.", "A label such as Ag1 counts that element's sites, in the structure's order.", "The formation energy is relative to fcc Ag, hcp Cd, diamond Ge and orthorhombic S₈.", "r²SCAN puts Cu's and Ag's filled d levels too high, so such a compound's gap is typically 0.6 to 1.1 eV too narrow, and can close."], "structure": {"cell": {"a": 13.821, "b": 8.041, "c": 6.639}, "sites": [["Ag", "4a", 0.0758, 0.2413, 0], ["Ag", "4a", 0.1604, 0.9995, 0.482], ["Cd", "4a", 0.1583, 0.4877, 0.4908], ["Ge", "4a", 0.0902, 0.7424, 0.9971], ["S", "4a", 0.0606, 0.2417, 0.615], ["S", "4a", 0.092, 0.7455, 0.6621], ["S", "4a", 0.164, 0.5132, 0.1074], ["S", "4a", 0.1648, 0.973, 0.1041]], "relaxed_in": "r²SCAN", "before_relaxation": {"source": "a calculated one from the Materials Project", "space_group": "Pna2_1", "cell": {"a": 13.799, "b": 7.995, "c": 6.618}, "sites": [["Ag", "4a", 0.076, 0.2396, 0], ["Ag", "4a", 0.1598, 0.9995, 0.481], ["Cd", "4a", 0.1586, 0.4867, 0.4894], ["Ge", "4a", 0.0899, 0.7411, 0.9967], ["S", "4a", 0.0607, 0.2411, 0.6166], ["S", "4a", 0.0913, 0.7455, 0.6603], ["S", "4a", 0.1647, 0.5105, 0.1054], ["S", "4a", 0.1647, 0.9733, 0.1044]]}}, "values": {"formation_energy_eV_per_atom": -0.448, "energy_above_hull_meV_per_atom": 0, "cohesive_energy_eV_per_atom": 3.26, "band_gap_eV": 1.32, "gap_is_direct": true, "least_direct_gap_eV": 1.32, "density_g_per_cm3": 4.76, "volume_Å3_per_atom": 23.06, "magnetic_order": "none", "dimensions_of_bonding": 3, "is_polar": true, "nearest_neighbours_Å": {"Ge–S": 2.22, "Ag–S": 2.52, "Cd–S": 2.53}, "neighbours": {"Ag1": "4 S (2 at 2.56, 1 at 2.58 and 1 at 2.60 Å) [AgS₄ tetrahedron, angles 106 to 114°]", "Ag2": "4 S at 2.52 to 2.57 Å [AgS₄ tetrahedron, angles 103 to 115°]", "Cd": "4 S at 2.53 to 2.56 Å [CdS₄ tetrahedron, angles 105 to 114°]", "Ge": "4 S (1 at 2.22, 2 at 2.23 and 1 at 2.24 Å) [GeS₄ tetrahedron]", "S1, S2, S3 and S4": "1 Ge at 2.22 to 2.24 Å, 1 Cd at 2.53 to 2.56 Å and 2 Ag at 2.52 to 2.60 Å"}, "shortest_distances_of_other_pairs_Å": {"Ag–Ag": 3.8, "Ag–Cd": 3.9, "Cd–Ge": 3.9, "Ag–Ge": 3.95}, "lowest_mixture_of_other_formulas": [{"formula": "Ag4CdGe2S7", "space_group": "Cc", "share_of_atoms": 0.875, "formation_energy_eV_per_atom": -0.381, "structure_is_from": "the Materials Project"}, {"formula": "CdS", "space_group": "P6_3mc", "share_of_atoms": 0.125, "formation_energy_eV_per_atom": -0.81, "structure_is_from": "the Materials Project"}], "energy_above_that_mixture_meV_per_atom": -14}, "measured": ["The measured optical gap is 2.32 eV, at an unstated temperature, by diffuse reflectance spectroscopy, taken here to be of the form with space group Pna2_1 (from a paper on the web site osti.gov).", "Measured: band gap 2.32 eV (orthorhombic, Pna2_1).", "Measured: band gap 2.32 eV (UV/vis/NIR diffuse reflectance).", "Measured: density 4.827 g/cm³ (orthorhombic, Pna2_1, X-ray density)."], "notes_on_the_results": {"notes": ["Through its 4 S, each Ag shares corners with 4 Ag (Ag–S–Ag 96 to 109°), 4 Cd and 4 Ge. Through its 4 S, Cd shares corners with 8 Ag and 4 Ge. Through its 4 S, Ge shares corners with 8 Ag and 4 Cd.", "Another structure of this formula, one from the Materials Project in space group Pmn2_1, lies 3 meV per atom above the crystal, which counts as a tie, and has nearly the same volume.", "The relaxed crystal is itself among the listed phases, one from the Materials Project, and the Materials Project or the COD lists a sample in its space group.", "No moments survive from a start with parallel spins.", "The band gap is direct, at Γ."]}, "run_times": {"relaxation_and_ground_state": ["The learned potential PET-MAD, first guess at the structure, which DFT may not use (32 atoms): 15 s on 4 vCPUs (AMD EPYC).", "r²SCAN single point, 2 runs (32 atoms): 26 s (18 k-points, spin-polarised) and 31 s (60 k-points) on 16 vCPUs (AMD EPYC).", "r²SCAN relaxation (32 atoms, 18 k-points, 4 steps): 25 s on 16 vCPUs (AMD EPYC).", "r²SCAN single point with band energies, 3 runs (32 atoms, 18 k-points): from 18 s (bands at 7 k-points) to 73 s (bands at 80 k-points) on 16 vCPUs (AMD EPYC), summing to 1.9 min.", "Together these used 53 vCPU-minutes."]}}